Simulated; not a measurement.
{"material": "amorphous SiO₂/largely crystalline HfO₂ with an oxide layer of Ac", "family": "dipole layers between amorphous silica and largely crystalline hafnia", "design": {"dopant": "Ac", "codopant": null, "share": 50}, "added_cations_1e14_per_cm2": {"Ac": 7.26}, "method": "Learned potentials made this structure. NEP89 quenched the two films, and PET-MAD relaxed them, and then, with every mass set to 25 u, melted the middle of the stack at 5000 K, held it at 3200 K for 4.5 ps, cooled it to 1400 K in 9 ps and then to 100 K, and relaxed it. r²SCAN at 500 eV (PAW, Γ point, dipole correction) then relaxed it for up to 12 steps, towards 0.12 eV/Å. Atoms tagged 0 stayed where the potentials put them, and those tagged 2 moved as one body. The undoped stacks' and crystalline oxides' values were calculated beforehand in the DFT code, with the same PAW files. A threshold shift is the vacuum step of a blank, which is the same stack with a layer of HfO₂, less this stack's.", "check_against_measurements": "This method missed its check: for six elements, differences between mean shifts were 0.32 V off, where 0.25 was allowed and predicting no change gives 0.44. That supports a large change's direction, and not its size. The other quantities are unchecked. No measured shift was compared for Ac.", "limits": "There is no silicon channel, gate metal or fixed charge, and the layer was put at the interface by hand. The potentials have no explicit long-range electrostatics. PET-MAD's energies favour large dipoles more than r²SCAN's do, so it probably exaggerates differences between layers. The slab's free faces can set its gap. The melt's height is fixed by an assumed volume for each oxide, which the added thickness mostly repeats.", "note": "This is one small glass. Its step scatters from glass to glass by 0.6 to 1.2 V, depending on the layer, so only the mean of many is a prediction. A state's shares are as the DFT code divides it among the atoms, and another division would give other shares.", "zero_of_the_shifts": "The blank only adds HfO₂ to HfO₂, which should shift nothing, yet its vacuum step lies 0.26 ± 0.05 V from that of the stack with no layer, for an unknown cause. So the zero of these shifts is unsure by about that much, and those from the blank were mostly more negative than the measured ones.", "threshold_shift_of_all_cells_V": {"mean": -0.705, "standard_error": 0.076, "cells": 128, "mean_from_the_stack_with_no_layer": -0.44}, "r2SCAN": {"vacuum_step_hafnia_less_silica_eV": 0.073, "slab_gap_eV": 3.445, "highest_filled_state_shares": {"O": 0.9, "Si": 0.01, "Hf": 0.02, "Ac": 0.08}, "lowest_empty_state_shares": {"O": 0.69, "Si": 0.3, "Hf": 0.0, "Ac": 0.0}, "threshold_shift_V": -1.935, "largest_force_left_eV_per_angstrom": 0.059, "dopants": {"Ac": {"effective_coordination_number": 5.93, "oxygen_bond_angstrom": 2.531, "share_of_its_oxygens_on_Si": 0.38, "share_of_its_oxygens_on_Hf": 0.52}}, "Si_O_Si_bridges": 43, "oxygens_on_one_Si": 9, "O_O_bonds": 0}, "structure_from_the_learned_potentials": {"cell_angstrom": [10.5, 10.5, 30.0], "elements": "O O O O Si O Si O O O O O Si O O Si Si Si O Si Si O O O Si O Si O O Si O O O Si O O O O O Si Si O O Si O O O O O Si Si O O O O O O Si Si O Si O O O Si Si O O Si O O Si O Hf Hf O O O O O O O O O O O O Hf O O Hf Hf O O O Hf Hf O O Hf O Hf Hf O Hf Hf Hf Hf O O Hf O Hf O O O O O O O O O O Hf O O O O Hf Hf Hf Hf O O O O Hf O Hf O O Hf O O O Ac Ac Ac O Ac Ac Ac O O O O Ac O Ac O O O O O", "tags": "01001111001000010100011011110001001000001110110010001011111100011010110121211222221112211222122211121112112111222212111121112122211212222221211111111111111111111111", "positions_angstrom": [[7.958, 3.794, 7.812], [6.38, 8.776, 10.155], [5.118, 6.359, 5.512], [9.864, 5.05, 6.262], [2.858, 9.726, 9.71], [1.027, 2.962, 10.142], [4.455, 3.364, 10.315], [8.14, 9.86, 11.918], [9.252, 0.925, 7.964], [0.346, 1.408, 5.831], [4.273, 1.86, 10.753], [6.62, 9.999, 7.826], [1.799, 3.466, 8.775], [5.679, 4.941, 7.601], [5.818, 0.955, 5.653], [1.502, 8.238, 11.755], [1.825, 1.175, 6.508], [6.651, 9.206, 11.724], [1.164, 7.209, 6.719], [4.845, 2.131, 6.204], [5.746, 4.946, 5.968], [6.007, 3.682, 9.834], [7.881, 1.925, 12.614], [1.703, 10.051, 6.514], [1.433, 0.209, 13.575], [5.545, 10.039, 12.492], [7.812, 6.54, 12.294], [6.718, 4.358, 16.877], [5.318, 7.782, 7.842], [0.31, 5.913, 7.293], [3.46, 8.271, 6.167], [1.598, 1.524, 12.489], [8.858, 8.914, 8.993], [5.643, 9.071, 8.775], [2.867, 8.785, 11.031], [2.117, 8.838, 8.593], [7.311, 4.863, 5.504], [4.976, 3.59, 5.452], [1.847, 2.175, 7.796], [2.095, 8.552, 6.994], [9.544, 7.502, 9.701], [0.932, 9.449, 12.674], [7.692, 0.832, 9.992], [9.296, 1.217, 6.334], [6.821, 7.838, 12.576], [3.314, 3.867, 9.252], [4.357, 10.012, 9.093], [9.771, 6.56, 8.319], [8.548, 6.833, 10.809], [6.4, 3.652, 8.285], [5.002, 7.804, 6.242], [8.697, 2.614, 5.758], [0.392, 7.839, 10.591], [8.28, 0.032, 5.785], [9.987, 1.053, 11.078], [0.271, 0.567, 14.648], [6.692, 5.378, 12.051], [8.321, 10.424, 8.835], [8.425, 0.924, 11.526], [8.62, 6.282, 13.634], [6.719, 10.214, 6.189], [3.318, 1.574, 5.93], [5.481, 2.404, 7.714], [1.901, 0.481, 10.054], [1.021, 1.53, 10.925], [8.514, 4.124, 6.316], [4.331, 4.239, 11.718], [6.064, 8.851, 5.564], [5.31, 4.989, 12.78], [3.09, 7.194, 15.373], [1.253, 4.799, 8.026], [2.882, 6.431, 13.948], [6.342, 2.357, 22.724], [8.998, 9.428, 20.446], [7.807, 2.354, 24.117], [2.942, 1.051, 19.268], [10.331, 4.194, 20.877], [1.089, 5.857, 22.727], [1.09, 9.362, 22.724], [1.092, 2.36, 22.734], [9.065, 9.37, 22.526], [3.853, 7.611, 24.483], [7.913, 0.701, 20.34], [0.225, 2.428, 18.952], [9.953, 5.578, 18.627], [6.66, 4.102, 24.546], [3.816, 9.371, 22.528], [1.021, 0.469, 19.072], [1.857, 4.695, 17.264], [3.852, 4.109, 24.494], [5.229, 7.605, 23.018], [7.812, 5.854, 24.116], [9.478, 4.12, 15.527], [1.415, 7.61, 24.536], [9.068, 2.358, 22.535], [5.223, 0.607, 23.016], [6.536, 4.107, 18.886], [2.684, 3.825, 20.214], [4.466, 6.246, 13.424], [10.474, 0.61, 23.019], [4.899, 0.546, 20.88], [5.978, 7.65, 18.559], [3.74, 9.433, 20.359], [6.665, 7.605, 24.542], [3.782, 5.696, 20.405], [7.668, 0.461, 18.236], [7.812, 9.359, 24.113], [4.096, 2.378, 20.326], [10.385, 0.562, 20.865], [5.019, 2.716, 18.56], [2.562, 5.857, 24.113], [6.339, 9.356, 22.728], [2.56, 2.358, 24.121], [9.099, 4.109, 24.49], [2.034, 6.216, 19.664], [1.408, 0.607, 24.545], [8.666, 0.934, 16.521], [7.84, 4.03, 20.52], [6.117, 10.214, 17.354], [3.457, 2.728, 15.764], [9.099, 0.606, 24.491], [1.838, 9.242, 19.845], [5.17, 4.136, 20.818], [8.958, 5.79, 20.355], [6.656, 0.607, 24.542], [1.43, 10.397, 17.171], [3.85, 0.61, 24.49], [1.411, 4.111, 24.548], [10.477, 7.61, 23.014], [9.059, 2.422, 20.342], [9.995, 9.904, 16.197], [10.476, 4.107, 23.022], [7.81, 2.472, 18.592], [9.066, 5.86, 22.53], [9.104, 7.611, 24.483], [3.819, 5.855, 22.53], [2.561, 9.362, 24.111], [3.817, 2.362, 22.536], [5.224, 4.104, 23.021], [9.827, 7.611, 20.811], [6.34, 5.853, 22.731], [1.062, 4.4, 19.083], [7.266, 6.134, 19.24], [4.201, 8.769, 18.495], [1.961, 7.074, 12.765], [1.11, 3.293, 15.387], [6.247, 9.114, 14.952], [1.997, 7.581, 17.639], [9.634, 10.02, 18.486], [7.638, 2.672, 15.024], [4.425, 4.843, 16.199], [4.45, 1.651, 13.094], [2.87, 0.142, 14.28], [5.759, 0.994, 15.025], [8.462, 8.926, 15.376], [4.738, 7.609, 20.778], [8.764, 6.327, 16.106], [0.04, 7.966, 16.545], [3.986, 0.794, 16.875], [5.604, 3.962, 14.012], [4.757, 5.795, 18.616], [2.341, 4.951, 14.288], [7.41, 8.874, 19.334], [6.307, 7.306, 16.668]]}, "structure_after_r2SCAN": {"cell_angstrom": [10.5, 10.5, 30.0], "elements": "O O O O Si O Si O O O O O Si O O Si Si Si O Si Si O O O Si O Si O O Si O O O Si O O O O O Si Si O O Si O O O O O Si Si O O O O O O Si Si O Si O O O Si Si O O Si O O Si O Hf Hf O O O O O O O O O O O O Hf O O Hf Hf O O O Hf Hf O O Hf O Hf Hf O Hf Hf Hf Hf O O Hf O Hf O O O O O O O O O O Hf O O O O Hf Hf Hf Hf O O O O Hf O Hf O O Hf O O O Ac Ac Ac O Ac Ac Ac O O O O Ac O Ac O O O O O", "tags": "01001111001000010100011011110001001000001110110010001011111100011010110121211222221112211222122211121112112111222212111121112122211212222221211111111111111111111111", "positions_angstrom": [[7.958, 3.794, 7.812], [6.41, 8.717, 10.107], [5.118, 6.359, 5.512], [9.864, 5.05, 6.262], [2.855, 9.745, 9.702], [1.031, 2.968, 10.133], [4.421, 3.309, 10.253], [8.152, 9.84, 11.81], [9.252, 0.925, 7.964], [0.346, 1.408, 5.831], [4.168, 1.808, 10.64], [6.62, 9.999, 7.826], [1.799, 3.466, 8.775], [5.679, 4.941, 7.601], [5.818, 0.955, 5.653], [1.469, 8.193, 11.643], [1.825, 1.175, 6.508], [6.684, 9.138, 11.686], [1.164, 7.209, 6.719], [4.845, 2.131, 6.204], [5.746, 4.946, 5.968], [5.995, 3.628, 9.818], [7.838, 1.929, 12.507], [1.703, 10.051, 6.514], [1.286, 0.065, 13.457], [5.516, 9.936, 12.377], [7.811, 6.429, 12.174], [6.547, 4.091, 16.688], [5.318, 7.782, 7.842], [0.31, 5.913, 7.293], [3.46, 8.271, 6.167], [1.466, 1.454, 12.432], [8.858, 8.914, 8.993], [5.643, 9.071, 8.775], [2.855, 8.797, 11.004], [2.117, 8.838, 8.593], [7.311, 4.863, 5.504], [4.976, 3.59, 5.452], [1.847, 2.175, 7.796], [2.095, 8.552, 6.994], [9.526, 7.486, 9.669], [0.769, 9.375, 12.485], [7.603, 0.839, 9.925], [9.296, 1.217, 6.334], [6.896, 7.768, 12.515], [3.325, 3.866, 9.165], [4.357, 10.012, 9.093], [9.771, 6.56, 8.319], [8.519, 6.776, 10.697], [6.4, 3.652, 8.285], [5.002, 7.804, 6.242], [8.697, 2.614, 5.758], [0.412, 7.768, 10.467], [8.28, 0.032, 5.785], [9.912, 1.052, 10.901], [0.079, 0.396, 14.474], [6.624, 5.354, 11.872], [8.331, 10.421, 8.85], [8.37, 0.918, 11.446], [8.688, 6.052, 13.414], [6.719, 10.214, 6.189], [3.318, 1.574, 5.93], [5.481, 2.404, 7.714], [1.834, 0.465, 9.974], [0.956, 1.502, 10.855], [8.514, 4.124, 6.316], [4.253, 4.214, 11.607], [6.064, 8.851, 5.564], [5.277, 4.937, 12.644], [3.085, 7.162, 15.173], [1.253, 4.799, 8.026], [2.895, 6.392, 13.763], [6.098, 2.008, 22.412], [8.81, 9.071, 20.133], [7.563, 2.005, 23.805], [2.693, 0.676, 19.054], [10.114, 3.85, 20.568], [0.845, 5.508, 22.415], [0.845, 9.012, 22.412], [0.848, 2.011, 22.422], [8.821, 9.021, 22.214], [3.609, 7.262, 24.171], [7.704, 0.333, 20.074], [-0.008, 2.087, 18.641], [9.75, 5.276, 18.325], [6.415, 3.754, 24.234], [3.572, 9.022, 22.216], [0.771, 0.137, 18.765], [1.688, 4.379, 16.96], [3.607, 3.76, 24.182], [4.985, 7.256, 22.706], [7.567, 5.505, 23.804], [9.325, 3.881, 15.384], [1.17, 7.261, 24.224], [8.823, 2.009, 22.223], [4.979, 0.258, 22.704], [6.302, 3.785, 18.644], [2.452, 3.475, 19.892], [4.485, 6.26, 13.235], [10.229, 0.261, 22.707], [4.681, 0.212, 20.588], [5.722, 7.325, 18.34], [3.459, 9.126, 20.059], [6.42, 7.256, 24.23], [3.523, 5.344, 20.114], [7.381, 0.059, 17.986], [7.568, 9.01, 23.801], [3.863, 2.041, 20.02], [10.159, 0.231, 20.572], [4.739, 2.422, 18.255], [2.317, 5.508, 23.801], [6.094, 9.007, 22.416], [2.316, 2.009, 23.809], [8.855, 3.76, 24.178], [1.796, 5.864, 19.379], [1.163, 0.258, 24.233], [8.403, 0.564, 16.33], [7.636, 3.692, 20.232], [5.789, 9.826, 17.177], [3.232, 2.49, 15.34], [8.854, 0.258, 24.179], [1.557, 8.9, 19.579], [4.941, 3.784, 20.545], [8.758, 5.447, 20.046], [6.412, 0.258, 24.23], [1.208, 10.055, 16.908], [3.605, 0.261, 24.178], [1.167, 3.762, 24.236], [10.232, 7.261, 22.702], [8.826, 2.07, 20.014], [9.737, 9.586, 15.923], [10.231, 3.758, 22.71], [7.518, 2.095, 18.334], [8.822, 5.511, 22.218], [8.859, 7.262, 24.171], [3.575, 5.506, 22.218], [2.316, 9.013, 23.799], [3.572, 2.013, 22.224], [4.979, 3.754, 22.709], [9.616, 7.256, 20.545], [6.096, 5.504, 22.419], [0.845, 4.064, 18.732], [7.058, 5.818, 18.991], [3.919, 8.408, 18.255], [1.934, 7.015, 12.61], [0.939, 3.21, 14.862], [5.851, 8.786, 14.796], [1.767, 7.329, 17.382], [9.419, 9.647, 18.198], [7.496, 2.416, 15.0], [4.226, 4.62, 15.988], [4.341, 1.572, 13.048], [2.729, -0.118, 14.102], [5.562, 0.767, 14.921], [8.133, 8.622, 15.232], [4.506, 7.272, 20.501], [8.501, 6.081, 15.947], [-0.156, 7.677, 16.192], [3.694, 0.564, 16.613], [5.541, 3.888, 13.85], [4.556, 5.457, 18.39], [2.392, 4.899, 14.04], [7.215, 8.524, 19.048], [6.016, 6.936, 16.464]]}, "run_times": ["melt and quench of 2 cells with the learned potential PET-MAD, 64 runs (164 atoms): 2,915 to 5,634 s each on 4 vCPUs (AMD EPYC, Intel Xeon).", "r²SCAN relaxation, 128 runs (164 atoms): 361 to 2,056 s each on 16 vCPUs (AMD EPYC, Intel Xeon).", "HSE06 single point, 4 runs (164 atoms): 862 to 1,192 s each on 16 vCPUs (AMD EPYC)."]}